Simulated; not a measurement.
{"formula": "TiMo(PO4)3", "space_group": "R3c", "property": "piezoelectric response", "method": {"name": "r²SCAN+U (U = 1.4 eV on Ti and 2.7 eV on Mo), from the Berry phases and stresses of strained cells, the Born charges and the vibrations at Γ, at 0 K", "program": "dft", "known_error": "In our tests of r²SCAN on three crystals like wurtzite, d₃₃ was 2 to 20% from the measured one, and a soft crystal's coefficients, or those whose electrons' and atoms' parts largely cancel, can be much further off; none of those tests was on a magnet."}, "notes": ["The remaining notes are on the crystal's structure and ground state.", "The gap in r²SCAN+U may be too narrow, but a U on Mo or W can also open a gap in a crystal that is really a metal.", "r²SCAN+U can choose the wrong magnetic order, or give one to a crystal that really has none.", "A U can give moments to a compound with one d electron that really has none, as it does the metal SrVO₃, and VO₂, whose ions really pair."], "caution": "The crystal's structure or ground state is in some doubt; see the notes after the results.", "values": {"largest_longitudinal_e_C_per_m2": null, "largest_longitudinal_d_pC_per_N": null, "largest_shear_d_pC_per_N": null, "size_of_hydrostatic_d_pC_per_N": null, "largest_longitudinal_g_mV_m_per_N": null, "largest_thickness_coupling_k2_percent": null, "largest_shear_thickness_coupling_k2_percent": null, "largest_clamped_film_e31f_C_per_m2": null, "largest_harvesting_figure_GPa": null, "e_C_per_m2": null, "d_pC_per_N": null}, "structure": {"cell": {"a": 8.633, "c": 21.44}, "sites": [["Ti", "6a", 0, 0, -0.0004], ["Mo", "6a", 0, 0, 0.2201], ["P", "18b", 0.0029, 0.2859, 0.1096], ["O", "18b", 0.0205, 0.1927, 0.0527], ["O", "18b", 0.0283, 0.1961, 0.772], ["O", "18b", 0.1573, 0.468, 0.8361], ["O", "18b", 0.1657, 0.4708, 0.1157]], "relaxed_in": "r²SCAN+U (U = 1.4 eV on Ti and 2.7 eV on Mo)", "starting_structure": "a calculated one from the Materials Project"}, "ground_state": {"method": "r²SCAN+U", "program": "dft", "energy_above_hull_meV_per_atom": 19, "magnetic_order": "antiferromagnetic", "kind_of_order_is_decided_in_this_method": false}, "notes_on_the_results": {"notes": ["No reliable coefficients were found. A vibration at Γ is imaginary, at 326i cm⁻¹, so in r²SCAN+U the crystal would distort, unless zero-point motion or heat holds it. The response to a strain is given only at a minimum. That vibration's kinetic energy is 98% O. Moving the atoms along the vibration at 326i cm⁻¹ would lower the space group to Cc, or further, depending on how its components are combined.", "The remaining notes are on the crystal's structure and ground state.", "The magnetic order is undecided, since the lowest states are too close to rank with confidence.", "The gap depends on the order: in r²SCAN+U and on the same k-points, another state, with a net moment of 1.0 μB per formula unit, has a gap that is 0.32 eV narrower."]}, "run_times": {"this_property": ["r²SCAN+U finite-difference Γ-point phonons with their ground state (34 atoms, 4×4×4 k-mesh, spin-polarised): 1.9 h on 16 vCPUs (Intel Xeon).", "r²SCAN+U single point with Berry-phase polarisation, 35 runs (34 atoms, 5×5×5 k-mesh, spin-polarised): 30 s to 6.1 min each on 16 vCPUs, summing to 85 min.", "HSE06 single point (34 atoms, 16 k-points, spin-polarised): 2.5 min on 16 vCPUs (Intel Xeon).", "HSE06 DFPT permittivity and Born charges with their ground state (34 atoms, 16 k-points, spin-polarised): 26 min on 32 vCPUs (Intel Xeon).", "Together these used 67 vCPU-hours."]}}